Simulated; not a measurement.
{"formula": "Bi2O3", "space_group": "P-42_1c", "property": "point defect", "of": {"defect": "F on O's site", "site": ["O", "8e", 0.1794, 0.2111, 0.5467]}, "method": {"name": "r²SCAN supercell at one k-point, searched from several starting structures in PBEsol, corrected for its size, and set against HSE06's band edges", "program": "VASP 6.6.1, with our DFT code for the band edges and the permittivity, and pydefect 0.10.1 for the correction", "known_error": "Twenty donors' levels were 0.15 eV from measured ones on average, but the seven deeper than 0.1 eV were 0.4 off and the worst 1.4; formation energies were 0.5 eV off for Schottky and Frenkel pairs, nearly all in halides, and a like calculation of neutral oxygen vacancies was 0.8 eV off."}, "notes": ["Charges from +1 to −1 were calculated, in a supercell of 60 atoms whose images lie 9.7 Å apart. There, at one mean-value k-point, away from Γ, VASP relaxed eleven defect structures with PBEsol, and then, with r²SCAN, the best at each charge that the defect held. A relaxation stops, often at its first step in the second functional, once it is predicted to gain under 4 meV more in the first or 8 meV in the second, and that gain is counted. One that runs out of steps may have up to 50 meV left. The size correction (after Kumagai and Oba) uses a static permittivity of 19 to 42 by axis. Of two sites it is on the one that is lowest at a charge of +1, by 0.92 eV in PBEsol. Its other charges were started only there, and on another site its levels may differ.", "Only the nearest neighbours are listed, so longer bonds may be left out. In such a compound of Bi, HSE06's gap may be too wide as well as too narrow, and the levels' depths err with it. The edges' error also passes into the formation energies of charged states, and of those with a shallow or localised carrier.", "The remaining notes are on the crystal's structure and ground state.", "A real form can lie above another if it is made at high pressure or temperature. DFT can also misrank two forms, as r²SCAN puts rutile above anatase, and hcp Co above bcc.", "With spin–orbit coupling a gap in r²SCAN is usually too narrow, so it needn't be nearer the real one than the gap without."], "caution": "Some of these results are doubtful; see the notes after them.", "structure": {"cell": {"a": 7.851, "c": 5.637}, "sites": [["Bi", "8e", 0.0271, 0.2586, 0.243], ["O", "4d", 0, 0.5, 0.4018], ["O", "8e", 0.1794, 0.2111, 0.5467]], "relaxed_in": "r²SCAN", "starting_structure": "a measured one from the Crystallography Open Database"}, "values": {"host_band_gap_eV": 2.68, "stable_charges": [1, 0], "transition_levels": [{"charges": "+1/0", "above_valence_band_eV": 2.67, "below_conduction_band_eV": 0.0, "kind": "shallow donor"}], "formation_energy_with_fermi_level_at_valence_band_top_eV": {"+1": -2.21, "0": 0.46}, "formation_energy_with_fermi_level_in_mid_gap_eV": -0.87, "growth_for_these_energies": {"favours_the_defect": "most", "chemical_potentials_from_elements_at_0_K_eV": {"F": -3.71, "O": -2.12}, "in_equilibrium_with": ["elemental Bi", "solid BiOF from the Materials Project"]}}, "ground_state": {"method": "r²SCAN", "program": "our DFT code", "energy_above_hull_meV_per_atom": 8, "magnetic_order": "none"}, "notes_on_the_results": {"notes": ["Aligned by the mean electrostatic potential, HSE06's valence-band top lies 0.48 eV below r²SCAN's, and its conduction-band bottom 0.14 eV above r²SCAN's, whose gap is 2.05 eV with the supercell's settings. These values leave out spin–orbit coupling, which narrows the ground state's gap by 0.17 eV. Unless it is said below, a deep level stays put while those edges move, so its depth changes by that edge's shift.", "The level (+1/0) is shallow: no deeper state of its electron was found by a search that began in PBEsol, and a hydrogen-like model with a calculated band mass of 0.35 free-electron masses binds it by under 0.01 eV.", "At a charge of +1, it has 3 Bi at 2.35 to 2.64 Å and 1 O at 2.82 Å, where O had 3 Bi at 2.12 to 2.38 Å and 1 O at 2.79 Å.", "At a charge of −1 the extra electrons spread widely from each of the search's usual starting structures that settled in PBEsol, whose conduction band lies too low. So four distorted starting structures were relaxed again at a k-point where that band lies 0.43 eV higher. None gave a settled structure with those electrons localised in the gap. A DX centre isn't ruled out.", "F₂ and O₂ are taken as no richer than at 1000 K and 1 bar, and all else is at 0 K. With the Fermi level less than 2.21 eV above the valence-band top its energy is below zero, so it would form until it had pushed the Fermi level back.", "The remaining notes are on the crystal's structure and ground state.", "The crystal lies 8 meV per atom above another structure of this formula, a measured one (COD 1526458) in space group P2_1/c.", "Without spin–orbit coupling, a wide gap in r²SCAN of an oxide of Bi is typically within about 10% of the measured edge of absorption."]}, "run_times": {"this_property": ["Our DFT code, r²SCAN single point (20 atoms, 24 k-points): 14 s on 4 vCPUs (AMD EPYC).", "Our DFT code, HSE06 single point (20 atoms, 36 k-points): 66 s on 16 vCPUs (AMD EPYC).", "Our DFT code, r²SCAN single point with band energies (20 atoms, 54 k-points, bands at 4 k-points): 16 s on 4 vCPUs (AMD EPYC).", "Our DFT code, r²SCAN DFPT Γ-point phonons, permittivity and Born charges with their ground state (20 atoms, 48 k-points, further k-points of its own for the field's response): 80 s on 16 vCPUs (AMD EPYC).", "pydefect, finite-size charge corrections, 10 runs: 2 to 3 s each on 4 vCPUs, summing to 23 s.", "Its runs, timed or not, include those on the perfect crystal, and any on an element, but not those behind its hull of competing phases."]}}